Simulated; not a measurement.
{"formula": "MgZn3Te4", "space_group": "I-42m", "property": "second-order optical susceptibility", "method": {"name": "r²SCAN perturbation theory to third order, for the electrons at low frequency with the ions held, on the structure from r²SCAN+rVV10", "program": "The DFT code, with our own scripts for the figures over directions", "known_error": "In our tests on 17 crystals with gaps over 1.5 eV in r²SCAN, a main entry was typically 15% from the one measured with infrared light and at worst 3 times it, in NaNO₂, and small entries were far rougher."}, "notes": ["The response has local fields but no excitons, and keeps r²SCAN's own gap, which is about 2.0 eV on its k-mesh, though a mesh can miss the band edges.", "d is half of χ⁽²⁾, in Voigt's notation with x, y and z along a, b and c. Symmetry, and Kleinman's at low frequency, gives the entries that aren't listed, and all change sign in the inverted crystal.", "A powder's d is Kurtz and Perry's root mean square over orientations, which ignores phase matching. The largest d is a size, without its sign.", "Miller's ratio is the powder's d over the cube of the mean linear susceptibility.", "A direction in square brackets is a lattice vector's.", "The values leave out spin–orbit coupling.", "The remaining notes are on the crystal's structure and ground state.", "The gap in r²SCAN+rVV10 is typically 20 to 30% too narrow, by our tests.", "With spin–orbit coupling a gap in r²SCAN+rVV10 is usually too narrow, so it needn't be nearer the real one than the gap without."], "values": {"powder_d_pm_per_V": 31.9, "largest_d_with_pump_and_harmonic_polarised_alike_pm_per_V": 43.6, "light_polarised_for_that_d": "along [221]", "d_pm_per_V": {"d14": -37.8}, "refractive_indices_for_light_polarised": {"across c": 2.647, "along c": 2.64}, "miller_ratio_pm_per_V": 0.148}, "structure": {"cell": {"a": 6.179, "c": 12.318}, "sites": [["Mg", "2a", 0, 0, 0], ["Zn", "2b", 0, 0, 0.5], ["Zn", "4d", 0, 0.5, 0.25], ["Te", "8i", 0.2409, 0.2409, 0.3713]], "relaxed_in": "r²SCAN+rVV10", "starting_structure": "a calculated one from the Alexandria database"}, "ground_state": {"method": "r²SCAN+rVV10", "program": "dft", "energy_above_hull_meV_per_atom": 14, "magnetic_order": "none"}, "run_times": {"this_property": ["r²SCAN DFPT Raman tensors and χ⁽²⁾ with their ground state (8 atoms, 4×4×4 k-mesh, 6×6×6 k-mesh for the density and further k-points of its own for the field's response): 6.3 min on 16 vCPUs (AMD EPYC)."]}}